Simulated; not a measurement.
{"formula": "NaCo2(SO3)2(OH)·H2O", "space_group": "P-1", "property": "Bader charges", "method": {"name": "r²SCAN+U+rVV10 (U = 2.3 eV on Co), with Bader's analysis of the density", "program": "our DFT code", "known_error": "In our tests on over 100 crystals, our DFT code's and VASP's mean charges of an element differed by 0.01 e in the median, and by about 0.3 e at most, in perchlorates, where our DFT code's match a calculation with all the electrons."}, "notes": ["Sites are numbered by element in the order of the structure's list, and are given only where an element's atoms differ by 0.05 e or more.", "A Bader charge is not an oxidation state: in a salt it's usually smaller, and in an alloy it also counts how the atoms share the space.", "Our own script averages the atoms' charges, and gives any maximum of the density on a bond between two like atoms of a non-metal or metalloid to those atoms.", "The remaining notes are on the crystal's structure and ground state.", "In our tests on oxides, the gap in r²SCAN with a U missed measured ones by 0.5 eV on average, and was about as often too wide as too narrow.", "r²SCAN+U+rVV10 can choose the wrong magnetic order, or give one to a crystal that really has none."], "caution": "The crystal's structure or ground state is in some doubt; see the notes after the results.", "values": {"mean_charges_e": {"Na": 0.9, "Co": 1.46, "H": 0.62, "S": 2.6, "O": -1.36}, "charges_of_unlike_sites_e": {"O1": -1.4, "O2": -1.26, "O3": -1.28, "O4": -1.38, "O5": -1.39, "O6": -1.39, "O7": -1.41, "O8": -1.38}, "mean_basin_volumes_Å3": {"Na": 9.0, "Co": 9.4, "H": 1.8, "S": 13.8, "O": 14.2}}, "structure": {"cell": {"a": 6.283, "b": 7.711, "c": 8.779, "alpha": 100.19, "beta": 109.44, "gamma": 112.18}, "sites": [["Na", "2i", 0.0752, 0.1807, 0.4131], ["Co", "1a", 0, 0, 0], ["Co", "1d", 0.5, 0, 0], ["Co", "2i", 0.3169, 0.8293, 0.3085], ["H", "2i", 0.0519, 0.5541, 0.771], ["H", "2i", 0.1147, 0.7116, -0.0029], ["H", "2i", 0.2002, 0.4495, 0.2258], ["S", "2i", 0.2527, 0.2573, 0.7993], ["S", "2i", 0.4352, 0.6938, 0.6531], ["O", "2i", 0.0172, 0.8359, 0.351], ["O", "2i", 0.09, 0.5135, 0.201], ["O", "2i", 0.2107, 0.8519, 0.0695], ["O", "2i", 0.2289, 0.0791, 0.8672], ["O", "2i", 0.2891, 0.2565, 0.2308], ["O", "2i", 0.3186, 0.741, 0.7727], ["O", "2i", 0.4121, 0.2592, 0.702], ["O", "2i", 0.4717, 0.8581, 0.5716]], "relaxed_in": "r²SCAN+U+rVV10 (U = 2.3 eV on Co)", "starting_structure": "a measured one from the Crystallography Open Database"}, "ground_state": {"method": "r²SCAN+U+rVV10", "program": "our DFT code", "energy_above_hull_meV_per_atom": 78, "magnetic_order": "ferrimagnetic"}, "notes_on_the_results": {"notes": ["The remaining notes are on the crystal's structure and ground state.", "One compound that might be among its lowest competing phases, Co₉S₈ (structure by analogy, space group C222, with 34 atoms in its primitive cell), went uncalculated, so the energy above the hull may be too low.", "Its opposed Co moments are equal, as in an antiferromagnet, and it counts as ferrimagnetic only because no symmetry relates their sites."]}, "run_times": {"this_property": ["Our DFT code, r²SCAN+U+rVV10 single point with Bader charges (32 atoms, 144 k-points, spin-polarised): 2.2 min on 16 vCPUs (AMD EPYC)."]}}